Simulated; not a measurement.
{"formula": "CaRh2Ge", "space_group": "P6_3/mmc", "property": "electric field gradients and quadrupole couplings", "method": {"name": "r²SCAN", "program": "dft", "known_error": "In our tests on 74 crystals, 83 quadrupole couplings of various elements lay typically 10% from the measured ones, and within 25% four times in five, though small ones can be far off."}, "notes": ["The gradients are for atoms at rest. Vzz is the tensor's principal value of largest size. A coupling is the size of eQVzz/h, for the isotope's tabulated quadrupole moment Q (Stone, IAEA, INDC(NDS)-0833, 2021). A site's number counts its element's sites in the structure's order."], "caution": "Some of these results are doubtful; see the notes after them.", "values": {"sites": {"Ca1": {"Vzz_1e21_V_per_m2": 1.99, "asymmetry": 0.0, "Vzz_axis": "along c (towards a neighbouring Ca)", "isotope": "43Ca", "quadrupole_coupling_size_MHz": 1.96, "highest_NQR_line_MHz": 0.42}, "Ca2": {"Vzz_1e21_V_per_m2": 0.61, "asymmetry": 0.0, "Vzz_axis": "along c (towards a neighbouring Ca)", "isotope": "43Ca", "quadrupole_coupling_size_MHz": 0.598, "highest_NQR_line_MHz": 0.128}, "Rh": {"Vzz_1e21_V_per_m2": -7.19, "asymmetry": 0.93}, "Ge1": {"Vzz_1e21_V_per_m2": -6.91, "asymmetry": 0.0, "isotope": "73Ge", "quadrupole_coupling_size_MHz": 32.7, "highest_NQR_line_MHz": 5.46}, "Ge2": {"Vzz_1e21_V_per_m2": -9.75, "asymmetry": 0.0, "isotope": "73Ge", "quadrupole_coupling_size_MHz": 46.2, "highest_NQR_line_MHz": 7.7}, "Ge3": {"Vzz_1e21_V_per_m2": -11.6, "asymmetry": 0.0, "isotope": "73Ge", "quadrupole_coupling_size_MHz": 55.1, "highest_NQR_line_MHz": 9.19}}}, "structure": {"cell": {"a": 5.596, "c": 15.342}, "sites": [["Ca", "2c", "1/3", "2/3", 0.25], ["Ca", "4f", "1/3", "2/3", 0.0415], ["Rh", "12k", 0.1669, 0.3338, 0.6295], ["Ge", "2a", 0, 0, 0], ["Ge", "2b", 0, 0, 0.25], ["Ge", "2d", "1/3", "2/3", 0.75]], "relaxed_in": "r²SCAN", "starting_structure": "a guess, made by putting other elements into another crystal's structure, and relaxing or resizing it with learned potentials"}, "ground_state": {"method": "r²SCAN", "program": "dft", "energy_above_hull_meV_per_atom": 5, "magnetic_order": "none"}, "notes_on_the_results": {"notes": ["At Rh, Ge1, Ge2 and Ge3, a coarser mesh of k-points may change the gradient by up to a quarter, or by 0.04 × 10²¹ V/m² where it is small.", "Where the asymmetry is near 1, Vzz's sign and axis say little."]}, "run_times": {"this_property": ["r²SCAN single point with electric field gradients, 2 runs (24 atoms): 18 s (324 k-points) and 33 s (720 k-points) on 16 vCPUs (Intel Xeon)."]}}